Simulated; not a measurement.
{"formula": "La3RuBr3", "space_group": "I4_132", "property": "relaxed structure and formation energy", "method": {"name": "r²SCAN+rVV10", "program": "dft", "known_error": "On compounds with a large volume per atom in our tests, it missed measured formation enthalpies by 0.06 eV per atom and volumes by 1.7% on average. Its competing phases and elements may have used any of our builds. Put on one zero, their energies agreed within 0.13 meV per atom in nine of ten, but about one magnetic run in fifty ended in another state."}, "notes": ["A learned potential took the relaxation's first steps, and DFT finished it. No distortion of lower symmetry was looked for, except any that an order of spins or orbitals brings, so the crystal may be unstable against one.", "The hull is built from a list of measured and predicted phases of these elements, in the same method. Most of those were relaxed by a learned potential and then loosely by DFT, which in a few left the potential's cell as it was.", "In our tests the cohesive energies of 22 transition metals missed by 0.4 eV per atom on average, and a compound carries its elements' errors in proportion.", "The states at the Fermi level are averaged over about 0.1 eV.", "The formation energy is relative to double hcp La, hcp Ru and solid Br₂.", "A real form can lie above another if it is made at high pressure or temperature. DFT can also misrank two forms, as r²SCAN puts rutile above anatase, and hcp Co above bcc."], "structure": {"cell": {"a": 12.059}, "sites": [["La", "24g", 0.125, 0.1104, 0.3604], ["Ru", "8a", 0.125, 0.125, 0.125], ["Br", "24h", 0.125, 0.3845, 0.8655]], "relaxed_in": "r²SCAN+rVV10", "before_relaxation": {"source": "a measured one from the Crystallography Open Database", "space_group": "I4_132", "cell": {"a": 12.125}, "sites": [["La", "24g", 0.125, 0.1108, 0.3608], ["Ru", "8a", 0.125, 0.125, 0.125], ["Br", "24h", 0.125, 0.383, 0.867]]}}, "values": {"formation_energy_eV_per_atom": -1.516, "energy_above_hull_meV_per_atom": 11, "cohesive_energy_eV_per_atom": 4.92, "band_gap_eV": 0.0, "states_at_fermi_level_per_eV_per_atom": 0.6, "unenhanced_sommerfeld_coefficient_mJ_per_K2_per_mol_of_atoms": 1.41, "density_g_per_cm3": 5.74, "volume_Å3_per_atom": 31.31, "magnetic_order": "none", "dimensions_of_bonding": 3, "is_polar": false, "nearest_neighbours_Å": {"La–Ru": 2.84, "La–Br": 3.15}, "neighbours": {"La": "2 Ru at 2.84 Å (97° apart), 4 Br (2 at 3.15 and 2 at 3.21 Å) and 7 La (1 at 3.76, 2 at 4.03 and 4 at 4.14 Å)", "Ru": "6 La at 2.84 Å [octahedron, angles 83 to 94°]", "Br": "4 La (2 at 3.15 and 2 at 3.21 Å)"}, "lowest_mixture_of_other_formulas": [{"formula": "La4RuBr5", "space_group": "C2/m", "share_of_atoms": 0.714, "formation_energy_eV_per_atom": -1.676, "structure_is_from": "Alexandria"}, {"formula": "La2RuBr", "space_group": "P2_1/m", "share_of_atoms": 0.286, "formation_energy_eV_per_atom": -1.024, "structure_is_from": "our own calculations"}], "energy_above_that_mixture_meV_per_atom": -27}, "measured": ["Measured at an unlisted temperature: a = 12.125 Å (Steinberg et al., Inorganic Chemistry, 2012; COD 4330783). The relaxed volume is 1.6% smaller. In the measured cell, the relaxed fractional coordinates put every atom within 0.03 Å of its measured place.", "Measured: volume 31.83 Å³/atom (293 K, diffraction)."], "notes_on_the_results": {"notes": ["Through its 4 Br, La shares edges with 2 La, and corners with 8 La (La–Br–La 80 to 170°). That count leaves out Ru.", "The crystal lies 11 meV per atom above another structure of this formula, one built by analogy with a form of Pr₃RuBr₃, in space group P2_1/m. That structure has a formation energy of −1.527 eV per atom and 32.8 Å³ per atom, and is listed with 14 atoms in its primitive cell. On its own mesh of k-points, that structure's gap is 0.1 eV in r²SCAN+rVV10 (a full calculation, which looks between those k-points, may find it up to 1 eV narrower, or closed).", "The relaxed crystal is itself among the listed phases, one from the Materials Project, and the Materials Project or the COD lists a sample in its space group.", "No lower state came from starting with parallel or opposed spins."]}, "run_times": {"relaxation_and_ground_state": ["The learned potential PET-MAD, first guess at the structure, which DFT may not use (28 atoms): 10 s on 4 vCPUs (AMD EPYC).", "r²SCAN+rVV10 single point, 14 runs: from 18 s (28 atoms, 5×5×5 k-mesh) to 2.0 min (28 atoms, 32 k-points, spin-polarised, light settings) on 16 vCPUs, summing to 10 min.", "r²SCAN+rVV10 single point (28 atoms, 32 k-points, light settings): 27 s on 4 vCPUs (AMD EPYC).", "r²SCAN+rVV10 relaxation (28 atoms, 4×4×4 k-mesh, 5 steps): 31 s on 16 vCPUs (AMD EPYC).", "r²SCAN+rVV10 single point with band energies (28 atoms, 4×4×4 k-mesh, bands at 32 k-points): 66 s on 16 vCPUs (AMD EPYC).", "Together these used 3.2 vCPU-hours."]}}